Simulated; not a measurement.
{"formula": "ScPd6Sb2", "space_group": "C2/m", "property": "Mössbauer parameters", "of": {"nucleus": "121Sb"}, "method": {"name": "r²SCAN", "program": "dft", "known_error": "In our tests its isomer shifts missed 16 measured ones by 0.5 mm/s on average, and its quadrupole couplings missed 83 measured ones of various elements, three of them Sb's, by 10% in the median."}, "notes": ["The parameters are for atoms at rest. Velocities are for the γ ray of 37.13 keV. The coupling is eQVzz, for the ground level's tabulated quadrupole moment Q of −543 mb (Stone, IAEA, INDC(NDS)-0833, 2021).", "The isomer shift is against InSb, from the density at the nucleus by a straight line that is fitted to the measured shifts of 16 sites. In our tests that line put InSb itself at +0.47 mm/s, and not at zero. How well it ranks similar crystals hasn't been tested.", "Spin–orbit coupling is left out, which can move the gradients at and beside Sb. In our tests it moved some heavy elements' by next to nothing, and Bi's in Bi₂Se₃ by over half.", "Where the asymmetry is near 1, the signs and Vzz's axis say little."], "structure": {"cell": {"a": 9.015, "b": 4.264, "c": 8.274, "beta": 108.09}, "sites": [["Sc", "2a", 0, 0, 0], ["Pd", "4i", 0.0092, 0, 0.3232], ["Pd", "4i", 0.3394, 0, 0.4376], ["Pd", "4i", 0.3477, 0, 0.0945], ["Sb", "4i", 0.3036, 0, 0.7489]], "relaxed_in": "r²SCAN", "starting_structure": "a calculated one from the Alexandria database"}, "values": {"sites": {"Sb": {"isomer_shift_mm_per_s": 1.63, "quadrupole_coupling_mm_per_s": 2.52, "Vzz_1e21_V_per_m2": 5.76, "asymmetry": 1.0}}}, "ground_state": {"method": "r²SCAN", "program": "dft", "energy_above_hull_meV_per_atom": 74, "magnetic_order": "none"}, "notes_on_the_results": {"notes": ["At Sb the asymmetry is so near 1 that the quadrupole coupling and Vzz have no sign.", "By Löwdin's projections, Sb's valence shell holds 1.55 s and 3.48 p electrons, of which the p orbital along the axis of Vzz holds 1.18 electrons, and the two across it 1.15 each on average. These counts move charge from anions to cations, so they compare only between sites with like neighbours, and to about 0.03 electron. In our tests an imbalance of under 0.2 electron followed the gradient poorly. In a few test crystals an s electron was worth about −19 mm/s of shift, and a p electron +1."]}, "run_times": {"this_property": ["r²SCAN single point with electric field gradients, 2 runs (9 atoms): 18 s (1,470 k-points) and 40 s (2,700 k-points) on 16 vCPUs (AMD EPYC).", "r²SCAN single point (9 atoms, 576 k-points): 16 s on 16 vCPUs (AMD EPYC).", "Together these used 20 vCPU-minutes."]}}